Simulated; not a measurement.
{"material": "CuPd(110) on Hf-ended SrHfO₃(010) (orthorhombic perovskite structure)", "family": "metal films on oxides and halides", "design": {"metal": "CuPd(110)", "substrate": "SrHfO3(010):Hf"}, "interface": "CuPd(110) on Hf-ended SrHfO₃(010) (orthorhombic perovskite structure)", "metal_structure": "caesium chloride", "model": "A clean film on a clean face, at 0 K. It is strained to a common cell with at least six of its atoms to a layer, and never to a smaller one or a multiple of that, even where the two lattices match, so it usually meets the face at many different sites. The work of adhesion is the work to part them, or twice the metal's surface energy if that is less. The contact angle follows from it by the Young–Dupré equation.", "method": "r²SCAN+rVV10 with PAW at 450 eV, in the DFT code. The learned potential PET-MAD searched for the face's reconstruction and the film's placing, and DFT relaxed the lowest that it found, with the ceramic's lower half held and the film's outer layers rigid. There is no dipole correction. Each material's crystal and surface energy, and an insulator's band edges, were calculated once beforehand, and aren't among this design's timed runs.", "check_against_measurements": {"summary": "The work of adhesion was compared with published wetting, mostly read at second hand (Harding 1970, Ogino 1973, Li 1992, Gladkikh 2015, and others). Nearly all is of liquid drops, whose works were divided by 0.78, the median ratio of the liquids' measured tensions to the calculated surface energies. On 46 pairs, changes were 0.73 J/m² off, against 0.84 for predicting none, but changes of substrate alone were no better than predicting none, and Fe, Co and Ni on silica came out about 1 J/m² too low. So the least change is supported only for a change of metal. A single contact angle, fitted to all pairs, does better, at 0.60. Pairs that reacted in the laboratory were left out, though some are allowed here, such as Ti on MgO. The angle was not scored, and the height and the barrier are unchecked. Three pairs that were found later, on Y₂O₃ and BaTiO₃, were missed by 0.4 to 0.6 J/m², and leave those figures nearly as they are. Only 16 of the listed crystals were compared, so the rest are unchecked, as are films of Sb, Bi and compounds.", "properties": {"work of adhesion": {"bar": "missed, with an error in a change of 0.73 J/m² where at most 0.45 was allowed, and 73% of signs right where 80% were needed", "least_change_taken_as_resolved": "0.8 J/m²"}}, "failed": {"a work of adhesion's change between two substrates": "an error in a change of 0.68 J/m², against a bar of 0.45 and 0.60 for predicting no change"}}, "warnings": ["This face's ending names its highest atoms, or an ionic crystal's highest cation, which needn't make up its whole outer plane.", "The film is perfectly ordered, and none of its elements is let gather at a face. Its contact angle is only formal."], "work_of_adhesion_J_per_m2": 1.43, "work_to_part_J_per_m2": 1.43, "work_to_part_before_sides_relax_J_per_m2": 1.75, "work_to_part_by_PET_MAD_J_per_m2": 0.88, "given_back_as_sides_relax_J_per_m2": {"film": 0.09, "ceramic": 0.22}, "contact_angle_degrees": 105, "metal_surface_energy_J_per_m2": 1.95, "ceramic_surface_energy_mean_of_both_faces_J_per_m2": 1.52, "first_layer_above_highest_ceramic_atom_angstrom": 2.09, "first_layer_to_nearest_ceramic_atom": {"Cu–Sr": {"least_angstrom": 4.45, "mean_angstrom": 4.59, "film_atoms": 8, "film_atoms_near_the_least": 7, "near_means_within_angstrom": 0.35}, "Cu–O": {"least_angstrom": 2.02, "mean_angstrom": 2.46, "film_atoms": 8, "film_atoms_near_the_least": 4, "near_means_within_angstrom": 0.35}, "Cu–Hf": {"least_angstrom": 2.83, "mean_angstrom": 2.94, "film_atoms": 8, "film_atoms_near_the_least": 8, "near_means_within_angstrom": 0.35}, "Pd–Sr": {"least_angstrom": 4.4, "mean_angstrom": 4.75, "film_atoms": 8, "film_atoms_near_the_least": 6, "near_means_within_angstrom": 0.35}, "Pd–O": {"least_angstrom": 2.33, "mean_angstrom": 2.88, "film_atoms": 8, "film_atoms_near_the_least": 2, "near_means_within_angstrom": 0.35}, "Pd–Hf": {"least_angstrom": 2.67, "mean_angstrom": 3.0, "film_atoms": 8, "film_atoms_near_the_least": 6, "near_means_within_angstrom": 0.35}}, "in_the_top_angstrom_of_a_cell_of_the_bare_face": "4 O and 2 Hf", "area_angstrom2": 99.8, "film_principal_strains": [0.0288, -0.0254], "angle_as_laid_between_film_shortest_in_plane_bond_and_face_shortest_repeat_degrees": 33.8, "k_mesh": [5, 2, 1], "electron_barrier_with_HSE06_edges_eV": 2.9, "ceramic_HSE06_gap_on_its_mesh_eV": 5.88, "barrier_range_over_the_middle_atoms_eV": 0.33, "barrier_definition": "The bulk's HSE06 conduction edge, lined up on the electrostatic potential at the slab's middle atoms, less the slab's r²SCAN+rVV10 Fermi level. The range is the span of those atoms' line-ups. That span is between single sites of a thin, relaxed slab, and isn't the mean's error. In 173 test designs the innermost atoms alone moved the mean by at most about 0.25 eV.", "bulk_HSE06_and_r2SCAN_edges_seconds_on_16_CPUs": 79, "crystals": ["SrHfO₃ is indexed in Pnma, with a = 5.781 Å, b = 8.139 Å, c = 5.754 Å, as DFT relaxed it. It started from the Materials Project's entry mp-3378, which PET-MAD relaxed first.", "CuPd is indexed in Pm-3m, with a = 2.966 Å, as DFT relaxed it. It started from the Crystallography Open Database's entry 9008813, which PET-MAD relaxed first."], "structure_relaxed_by_PET_MAD": {"cell_angstrom": [[0.0, 5.781, 0.0], [-17.261, 0.0, 0.0], [0.0, 0.0, 25.919]], "elements": ["Sr", "Sr", "Sr", "Sr", "Sr", "Sr", "O", "O", "O", "O", "O", "O", "O", "O", "O", "O", "O", "O", "Hf", "Hf", "Hf", "Hf", "Hf", "Hf", "O", "O", "O", "O", "O", "O", "Sr", "Sr", "Sr", "Sr", "Sr", "Sr", "O", "O", "O", "O", "O", "O", "O", "O", "O", "O", "O", "O", "Hf", "Hf", "Hf", "Hf", "Hf", "Hf", "O", "O", "O", "O", "O", "O", "Pd", "Pd", "Pd", "Pd", "Pd", "Pd", "Pd", "Pd", "Cu", "Cu", "Cu", "Cu", "Cu", "Cu", "Cu", "Cu", "Pd", "Pd", "Pd", "Pd", "Pd", "Pd", "Pd", "Pd", "Cu", "Cu", "Cu", "Cu", "Cu", "Cu", "Cu", "Cu", "Pd", "Pd", "Pd", "Pd", "Pd", "Pd", "Pd", "Pd", "Cu", "Cu", "Cu", "Cu", "Cu", "Cu", "Cu", "Cu", "Pd", "Pd", "Pd", "Pd", "Pd", "Pd", "Pd", "Pd", "Cu", "Cu", "Cu", "Cu", "Cu", "Cu", "Cu", "Cu"], "positions_angstrom": [[-11.607, 5.559, 5.641], [-5.853, 5.559, 5.641], [-0.099, 5.559, 5.641], [-8.531, 2.668, 5.642], [-2.777, 2.668, 5.642], [-14.285, 2.668, 5.642], [-6.136, 3.041, 5.5], [-0.382, 3.041, 5.5], [-11.89, 3.041, 5.5], [-8.248, 0.15, 5.5], [-2.494, 0.15, 5.5], [-14.002, 0.15, 5.5], [-9.842, 4.096, 7.228], [-4.088, 4.096, 7.228], [-15.596, 4.096, 7.228], [-10.296, 1.206, 7.228], [-4.542, 1.206, 7.228], [-16.049, 1.206, 7.228], [-8.638, 5.756, 7.483], [-2.884, 5.756, 7.483], [-14.391, 5.756, 7.483], [-11.5, 2.865, 7.483], [-5.747, 2.865, 7.483], [-17.254, 2.865, 7.483], [-7.004, 4.524, 7.822], [-1.251, 4.524, 7.822], [-12.758, 4.524, 7.822], [-7.38, 1.633, 7.822], [-1.626, 1.633, 7.822], [-13.134, 1.633, 7.822], [-8.63, 2.995, 9.611], [-2.814, 3.018, 9.628], [-14.348, 2.986, 9.649], [-5.752, 0.105, 9.612], [-0.038, 0.099, 9.652], [-11.567, 0.128, 9.623], [-9.089, 5.754, 9.563], [-3.263, 5.706, 9.608], [-14.768, 5.723, 9.577], [-11.116, 2.813, 9.606], [-5.294, 2.865, 9.562], [-16.881, 2.819, 9.579], [-7.228, 1.519, 11.106], [-1.543, 1.532, 11.2], [-13.016, 1.51, 11.3], [-7.158, 4.41, 11.11], [-1.366, 4.402, 11.31], [-12.841, 4.421, 11.188], [-11.512, 2.936, 11.596], [-5.798, 2.94, 11.508], [-17.26, 2.864, 11.56], [-8.589, 0.052, 11.509], [-2.877, 0.047, 11.598], [-14.383, -0.03, 11.555], [-10.029, 1.484, 11.914], [-4.422, 1.437, 11.899], [-16.046, 1.146, 11.778], [-9.968, 4.331, 11.903], [-4.355, 4.37, 11.912], [-15.595, 4.037, 11.763], [-11.59, 3.158, 14.309], [-7.159, 3.122, 14.11], [-2.833, 3.16, 14.118], [-15.802, 3.291, 13.992], [-11.567, 0.27, 14.115], [-7.232, 0.231, 14.11], [-2.804, 0.265, 14.316], [-15.866, 0.404, 13.98], [-13.685, 1.747, 14.022], [-9.422, 1.728, 13.844], [-4.954, 1.59, 13.86], [-0.725, 1.766, 14.127], [-13.681, 4.657, 14.127], [-9.438, 4.482, 13.859], [-4.971, 4.622, 13.844], [-0.718, 4.638, 14.013], [-13.662, 3.178, 16.222], [-9.363, 3.154, 16.111], [-5.068, 3.145, 16.062], [-0.683, 3.216, 16.198], [-13.696, 0.324, 16.199], [-9.335, 0.256, 16.061], [-5.033, 0.262, 16.116], [-0.719, 0.286, 16.22], [-11.502, 1.656, 16.269], [-7.215, 1.707, 16.21], [-2.89, 1.802, 16.269], [-15.836, 1.781, 16.134], [-11.526, 4.691, 16.268], [-7.206, 4.597, 16.211], [-2.913, 4.542, 16.272], [-15.817, 4.682, 16.132], [-11.32, 3.178, 18.322], [-7.004, 3.178, 18.322], [-2.689, 3.178, 18.322], [-15.635, 3.178, 18.322], [-11.32, 0.288, 18.322], [-7.004, 0.288, 18.322], [-2.689, 0.288, 18.322], [-15.635, 0.288, 18.322], [-13.477, 1.733, 18.322], [-9.162, 1.733, 18.322], [-4.847, 1.733, 18.322], [-0.531, 1.733, 18.322], [-13.477, 4.624, 18.322], [-9.162, 4.624, 18.322], [-4.847, 4.624, 18.322], [-0.531, 4.624, 18.322], [-13.477, 3.178, 20.419], [-9.162, 3.178, 20.419], [-4.847, 3.178, 20.419], [-0.531, 3.178, 20.419], [-13.477, 0.288, 20.419], [-9.162, 0.288, 20.419], [-4.847, 0.288, 20.419], [-0.531, 0.288, 20.419], [-11.32, 1.733, 20.419], [-7.004, 1.733, 20.419], [-2.689, 1.733, 20.419], [-15.635, 1.733, 20.419], [-11.32, 4.624, 20.419], [-7.004, 4.624, 20.419], [-2.689, 4.624, 20.419], [-15.635, 4.624, 20.419]]}, "structure_relaxed_by_DFT": {"cell_angstrom": [[0.0, 5.781, 0.0], [-17.261, 0.0, 0.0], [0.0, 0.0, 25.919]], "elements": ["Sr", "Sr", "Sr", "Sr", "Sr", "Sr", "O", "O", "O", "O", "O", "O", "O", "O", "O", "O", "O", "O", "Hf", "Hf", "Hf", "Hf", "Hf", "Hf", "O", "O", "O", "O", "O", "O", "Sr", "Sr", "Sr", "Sr", "Sr", "Sr", "O", "O", "O", "O", "O", "O", "O", "O", "O", "O", "O", "O", "Hf", "Hf", "Hf", "Hf", "Hf", "Hf", "O", "O", "O", "O", "O", "O", "Pd", "Pd", "Pd", "Pd", "Pd", "Pd", "Pd", "Pd", "Cu", "Cu", "Cu", "Cu", "Cu", "Cu", "Cu", "Cu", "Pd", "Pd", "Pd", "Pd", "Pd", "Pd", "Pd", "Pd", "Cu", "Cu", "Cu", "Cu", "Cu", "Cu", "Cu", "Cu", "Pd", "Pd", "Pd", "Pd", "Pd", "Pd", "Pd", "Pd", "Cu", "Cu", "Cu", "Cu", "Cu", "Cu", "Cu", "Cu", "Pd", "Pd", "Pd", "Pd", "Pd", "Pd", "Pd", "Pd", "Cu", "Cu", "Cu", "Cu", "Cu", "Cu", "Cu", "Cu"], "positions_angstrom": [[-11.607, 5.559, 5.641], [-5.853, 5.559, 5.641], [-0.099, 5.559, 5.641], [-8.531, 2.668, 5.642], [-2.777, 2.668, 5.642], [-14.285, 2.668, 5.642], [-6.136, 3.041, 5.5], [-0.382, 3.041, 5.5], [-11.89, 3.041, 5.5], [-8.248, 0.15, 5.5], [-2.494, 0.15, 5.5], [-14.002, 0.15, 5.5], [-9.842, 4.096, 7.228], [-4.088, 4.096, 7.228], [-15.596, 4.096, 7.228], [-10.296, 1.206, 7.228], [-4.542, 1.206, 7.228], [-16.049, 1.206, 7.228], [-8.638, 5.756, 7.483], [-2.884, 5.756, 7.483], [-14.391, 5.756, 7.483], [-11.5, 2.865, 7.483], [-5.747, 2.865, 7.483], [-17.254, 2.865, 7.483], [-7.004, 4.524, 7.822], [-1.251, 4.524, 7.822], [-12.758, 4.524, 7.822], [-7.38, 1.633, 7.822], [-1.626, 1.633, 7.822], [-13.134, 1.633, 7.822], [-8.628, 2.998, 9.595], [-2.82, 3.028, 9.61], [-14.351, 2.99, 9.624], [-5.755, 0.109, 9.596], [-0.035, 0.099, 9.626], [-11.563, 0.121, 9.613], [-9.093, 5.762, 9.556], [-3.273, 5.707, 9.598], [-14.778, 5.733, 9.559], [-11.11, 2.827, 9.599], [-5.292, 2.872, 9.556], [-16.868, 2.848, 9.56], [-7.226, 1.523, 11.091], [-1.537, 1.537, 11.155], [-13.024, 1.522, 11.3], [-7.158, 4.414, 11.09], [-1.358, 4.415, 11.306], [-12.85, 4.425, 11.163], [-11.522, 2.942, 11.578], [-5.797, 2.946, 11.499], [-17.257, 2.867, 11.528], [-8.587, 0.055, 11.498], [-2.863, 0.055, 11.578], [-14.389, -0.022, 11.526], [-10.045, 1.476, 11.89], [-4.413, 1.443, 11.872], [-16.05, 1.162, 11.73], [-9.972, 4.334, 11.877], [-4.338, 4.366, 11.887], [-15.595, 4.052, 11.734], [-11.58, 3.16, 14.239], [-7.13, 3.126, 14.031], [-2.83, 3.156, 14.017], [-15.764, 3.261, 13.924], [-11.522, 0.267, 14.014], [-7.224, 0.236, 14.024], [-2.763, 0.27, 14.242], [-15.853, 0.37, 13.93], [-13.654, 1.72, 13.956], [-9.403, 1.762, 13.8], [-4.936, 1.563, 13.822], [-0.699, 1.773, 14.078], [-13.648, 4.654, 14.059], [-9.416, 4.456, 13.823], [-4.947, 4.654, 13.802], [-0.698, 4.607, 13.962], [-13.649, 3.168, 16.123], [-9.334, 3.15, 16.049], [-5.049, 3.147, 15.985], [-0.667, 3.211, 16.12], [-13.679, 0.317, 16.11], [-9.307, 0.257, 15.987], [-5.01, 0.261, 16.048], [-0.684, 0.278, 16.128], [-11.486, 1.645, 16.17], [-7.186, 1.704, 16.12], [-2.862, 1.805, 16.172], [-15.814, 1.773, 16.06], [-11.509, 4.696, 16.17], [-7.182, 4.601, 16.12], [-2.886, 4.534, 16.172], [-15.792, 4.657, 16.06], [-11.339, 3.175, 18.217], [-7.023, 3.175, 18.217], [-2.708, 3.175, 18.217], [-15.654, 3.175, 18.217], [-11.339, 0.284, 18.217], [-7.023, 0.284, 18.217], [-2.708, 0.284, 18.217], [-15.654, 0.284, 18.217], [-13.496, 1.729, 18.217], [-9.181, 1.729, 18.217], [-4.866, 1.729, 18.217], [-0.55, 1.729, 18.217], [-13.496, 4.62, 18.217], [-9.181, 4.62, 18.217], [-4.866, 4.62, 18.217], [-0.55, 4.62, 18.217], [-13.496, 3.175, 20.314], [-9.181, 3.175, 20.314], [-4.866, 3.175, 20.314], [-0.55, 3.175, 20.314], [-13.496, 0.284, 20.314], [-9.181, 0.284, 20.314], [-4.866, 0.284, 20.314], [-0.55, 0.284, 20.314], [-11.339, 1.729, 20.314], [-7.023, 1.729, 20.314], [-2.708, 1.729, 20.314], [-15.654, 1.729, 20.314], [-11.339, 4.62, 20.314], [-7.023, 4.62, 20.314], [-2.708, 4.62, 20.314], [-15.654, 4.62, 20.314]]}, "run_times": ["search of a film's placings with PET-MAD (124 atoms): 123 s on 16 vCPUs (AMD EPYC).", "r²SCAN+rVV10 relaxation of a slab, 5 runs (60 to 124 atoms): 57 to 1,019 s each on 16 vCPUs (AMD EPYC, Intel Xeon).", "r²SCAN+rVV10 levels of a slab (124 atoms): 191 s on 16 vCPUs (AMD EPYC)."]}